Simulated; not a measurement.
{"reaction": "[In(H₂O)₆]³⁺ + H₃SiO₄⁻ ⇌ [In(H₃SiO₄)(H₂O)₅]²⁺ + H₂O", "what": "Binding of H₃SiO₄⁻, to give In(III) with 1 × silicate, at a net charge of +2", "ligand": {"name": "silicate", "as_a_neutral_molecule": "H₄SiO₄", "SMILES_without_its_movable_protons,_and_with_its_donors_numbered": "[O-:1][Si]([O-:2])([O-:3])[O-:4]"}, "about": "An equilibrium in water at 25 °C and infinite dilution, of the sort that decides what wet etches, cleans and polishes dissolve and keep in solution. A complex here has one central atom, and is given in its lowest form found, with whatever number of bound waters that has. Ions and ligands are crossed to fill series, so many of these species would really precipitate, polymerise or react further, or form too slowly to be seen, and none of that is considered.", "series": ["Binding of H₃SiO₄⁻, to give M(III) with 1 × silicate, at a net charge of +2", "Binding of L, with a charge of −1, to give In(III) with 1 × L, at a net charge of +2", "Binding of H₃SiO₄⁻, to give In(III) with n × silicate, at a net charge of +3 − n"], "method": {"solvent": "There are two models of the water, both inside a continuum. The fuller one gives each solute 12 explicit outer waters, beyond any that are bound to its centre. The other has no outer waters. The continuum has no hydrogen bonds, and hydrates small or highly charged ions too weakly, so without outer waters a reaction that neutralises charge is often too favourable by many powers of ten.", "structures": "The learned potential OrbMol-v2, with a cheap continuum and corrections from DFT, searched the number of bound waters, the donors, the protons' places, the shape and the conformation. The lowest forms were then relaxed in B3LYP-D4 by PySCF, in C-PCM water with SMD's radii, with def2-SVP on H to F, def2-TZVP on heavier atoms (less the main groups' f functions), and diffuse functions on N, chalcogens and halogens. They were ranked by their free energy in ωB97M-V, the main method, less 8 kJ/mol for each bound water, which is our estimate of its gain from outer waters. The lowest was given outer waters, as were any close second and any likely form with one or two more bound waters, which may last only among outer ones. The lowest of those was then taken, by that method and the potential's vibrations, or by DFT's own where those were in doubt. It's used in every method. The model with no outer waters uses the form from which that cluster was begun, which needn't be its own lowest. Except under its clusters, a species is described below as it is with no outer waters.", "outer_waters": "The learned potential searched about 250 arrangements of the outer waters on that form, and B3LYP-D4 relaxed the whole of the likeliest cluster in which the solute keeps its protons and ligands. Its vibrations are from one-sided differences of DFT's forces, less the potential's estimate of their anharmonic error. A solute X has the chemical potential of X(H₂O)₁₂, less that of (H₂O)₁₂ at a twelfth of the liquid's concentration. One minimum so stands for the liquid's many arrangements. Bound waters may come off as it relaxes, which leaves more than 12 outer ones, and those further ones are subtracted at water's own chemical potential. The solute's conformation isn't searched again among the waters, so it may keep an inner hydrogen bond that they would really open. A free ligand, or an ion with only water's ligands, usually has the mean of two or three independent searches. Any CCSD(T) value with outer waters is ωB97M-V's, plus what CCSD(T) changes in the reaction without them, in which each proton is for this counted as H₃O⁺ less H₂O. There is none if a species has another form among the waters.", "free_energies": "All methods share the terms for nuclear motion: a rigid rotor with B3LYP-D4's unscaled harmonic vibrations, from differences of its forces, with Grimme's free-rotor entropy for modes under about 100 cm⁻¹. Small imaginary wavenumbers, which waters' nearly free turns often give, count as real. The terms include the spin's multiplicity and the symmetry number, which for a complex and its clusters is that of its donors on the nearest ideal polyhedron, halved if it's chiral and its ligand isn't. A linear complex has the whole molecule's, if that is larger. Other forms, conformers and orbital degeneracy aren't counted. Solutes are at 1 mol/L, and water is the pure liquid.", "energies": "Final energies are single points by PySCF, in the def2-TZVPD basis with density fitting, in SMD's continuum of water at 25 °C, with SMD18's radii for Br and I and at least 2 Å for each metal. Elements past Kr have def2's scalar-relativistic core potentials, and there is no other relativity, no spin–orbit coupling and no counterpoise correction. The second continuum is C-PCM, with 1.2 times the van der Waals radii (1.32 Å for H, and at least 2.4 Å for metals) and no surface tensions. The values in a vacuum are on the same structures. There most ions with two or more negative charges don't bind their last electrons, which only the basis holds in. CCSD(T) is a composite estimate of its basis limit in a vacuum, with ωB97M-V's solvation energy added: Hartree–Fock in quadruple zeta, MP2's correlation extrapolated from triple and quadruple zeta (both by PySCF), and Psi4's DLPNO-CCSD(T) less its local MP2 in triple zeta, with its normal cut-offs, but for a tight one on pairs and looser ones on triples. The bases are jun-cc-pV(n+d)Z for H, B to F and Al to Cl, cc-pwCVnZ for the d block, and aug-cc-pwCVnZ less its highest diffuse shell for the heavier p block, with core potentials from Cu on. The d block's outer cores and the heavier p block's d shells are correlated, and other cores are frozen. On 14 small reactions of ours, the local approximation was 0.014 eV (0.6% of their mean size) from canonical CCSD(T) on average, and at most 0.04 eV (3%), and bound every complex a little too weakly.", "water": "With outer waters, a water molecule's chemical potential is the step from (H₂O)₁₂ to (H₂O)₁₃, by the means of about 16 searches of each. Without them, it's that of one molecule in the continuum, at 55.34 mol/L.", "properties": "Charges, spins and Wiberg's bond orders are of ωB97M-V's orbitals in SMD, in intrinsic atomic orbitals that are built on the free atoms' Hartree–Fock orbitals. The frontier levels are that calculation's too, where the lowest empty one is often a diffuse state, and the dipole is about the centre of mass.", "tests": "Of 464 species that were searched again with twice the starts, 13 came out over 14 kJ/mol lower with outer waters, which is 2.5 powers of ten in a constant, and 13 as much higher. The largest fall was 25 kJ/mol. Of 925 searches of outer waters on ions that had several, 1 ended over 25 kJ/mol above their middle one, or the lower of two. Such a stray is left out, but wouldn't be noticed in a complex with a ligand, which nearly always has only one. In 189 reactions with no outer waters, ωB97M-V/def2-QZVPPD was 2.9 kJ/mol from the main method on average (4.2% of their free energies' mean size). In 189 reactions with no outer waters, ωB97M-V by Psi4 was 0.9 kJ/mol from the main method on average (1.3% of their free energies' mean size).", "runs": "The runs below include those on rival forms, whose warnings needn't apply to the forms that are used."}, "results": [{"model": "with 12 outer waters", "equation": "[In(H₂O)₆]³⁺ + H₃SiO₄⁻ ⇌ [In(H₃SiO₄)(H₂O)₅]²⁺ + H₂O", "known_error": "Against 553 binding constants that were measured, or follow from measured constants, ωB97M-V's values with 12 outer waters were 2.5 powers of ten off on average (50% of their mean size), with a mean error of +1.8. The other methods' average misses were: PBE0-D3(BJ) 3.3, r²SCAN-D4 2.9, CCSD(T) 2.5 (on 131). Between like-charged cases that differ only in the ion or the ligand, the 2741 changes were off by 67% of their measured mean size, and 92% of the 1754 of a power of ten or more had the right sign. Within one oxidation state, the 2708 changes were off by 67% of their measured mean size, and 92% of the 1736 of a power of ten or more had the right sign. The check of ωB97M-V, whose marks were 2 powers of ten, 50% and 85%, was missed. For the 270 with a ligand that we class, like this one, as binding by one donor, the mean error was +0.3, with a standard deviation of 1.9. For the 51 with this case's charges, the mean error was +0.3, with a standard deviation of 2.1. For the 17 with this ion, the mean error was +0.4, with a standard deviation of 2.4. For the 5 with this ligand, the mean error was −0.6, with a standard deviation of 1.7.", "scatter": "Independent searches of one solute's outer waters scatter by about 6 kJ/mol, which here is a standard deviation of about 1.4 in the value.", "log₁₀ K of binding": {"ωB97M-V": 6.2, "PBE0-D3(BJ)": 4.9, "r²SCAN-D4": 4.2, "CCSD(T)": 7.0}, "agreement": "The 4 methods agree in sign, and span 2.8, or 45% of ωB97M-V's value. They share the structures and the model of the water, whose errors aren't in that spread."}, {"model": "with no outer waters", "equation": "[In(H₂O)₆]³⁺ + H₃SiO₄⁻ ⇌ [In(H₃SiO₄)(H₂O)₅]²⁺ + H₂O", "known_error": "Against 553 binding constants that were measured, or follow from measured constants, ωB97M-V's values with no outer waters were 9.3 powers of ten off on average (185% of their mean size), with a mean error of +9.3. The other methods' average misses were: PBE0-D3(BJ) 10.0, r²SCAN-D4 10.1, LC-ωPBE-D3(BJ) 10.4, CCSD(T) 9.1 (on 188). Between like-charged cases that differ only in the ion or the ligand, the 2741 changes were off by 121% of their measured mean size, and 93% of the 1754 of a power of ten or more had the right sign. Within one oxidation state, the 2708 changes were off by 120% of their measured mean size, and 93% of the 1736 of a power of ten or more had the right sign. The check of ωB97M-V, whose marks were 2 powers of ten, 50% and 85%, was missed. For the 270 with a ligand that we class, like this one, as binding by one donor, the mean error was +6.9, with a standard deviation of 5.1. For the 51 with this case's charges, the mean error was +10.5, with a standard deviation of 5.4. For the 17 with this ion, the mean error was +11.2, with a standard deviation of 5.1. For the 5 with this ligand, the mean error was +8.7, with a standard deviation of 4.0.", "log₁₀ K of binding": {"ωB97M-V": 17.2, "PBE0-D3(BJ)": 18.0, "r²SCAN-D4": 18.0, "LC-ωPBE-D3(BJ)": 17.5, "CCSD(T)": 18.0}, "agreement": "The 5 methods agree in sign, and span 0.8, or 5% of ωB97M-V's value. They share the structures and the model of the water, whose errors aren't in that spread.", "in_another_continuum": {"ωB97M-V in C-PCM": 28.5}}], "free_energy's_parts_kJ_per_mol": {"ωB97M-V energy in a vacuum": -1439.1, "ωB97M-V SMD solvation": 1314.6, "B3LYP-D4 nuclear motion, with spin and symmetry": 26.3, "total with no outer waters": -98.2, "ωB97M-V change to the model with outer waters": 63.1, "total with 12 outer waters": -35.2}, "species": [{"species": "[In(H₂O)₆]³⁺", "spin": "singlet", "coordination_number": 6, "shape": "octahedral", "bonds_to_the_centre": [{"donor": "H₂O", "B3LYP-D4_lengths_Å": [2.191, 2.192, 2.193, 2.193, 2.197, 2.199], "ωB97M-V_bond_orders": [0.33, 0.33, 0.33, 0.33, 0.33, 0.33]}], "ωB97M-V_charges_e": {"In": 1.79, "H₂O, on average": 0.2}, "most_positive_proton": {"on": "O", "ωB97M-V_charge_e": 0.451, "B3LYP-D4_bond_length_Å": 0.974}, "ωB97M-V_levels_eV": {"highest filled": -13.05, "lowest empty": -0.287}, "ωB97M-V_dipole_D": 6.04, "ωB97M-V_SMD_solvation_energy_kJ_per_mol": -1974.4, "CCSD_T1_diagnostic": 0.0109, "B3LYP-D4_zero_point_energy_kJ_per_mol": 389.9, "symmetry_number": 24, "searched": {"relaxations by the learned potential": 264, "constitutions ranked by DFT": 9, "forms that DFT began to relax": 6}, "other_forms": [{"form": "[In(H₂O)₇]³⁺", "spin": "singlet", "shape": "capped trigonal prismatic", "donors": {"H₂O": 7}, "free_energy_above_it_with_no_outer_waters_kJ_per_mol": {"ωB97M-V": 15.3, "PBE0-D3(BJ)": 21.7, "r²SCAN-D4": 11.4, "LC-ωPBE-D3(BJ)": 23.9}}, {"form": "[In(H₂O)₈]³⁺", "spin": "singlet", "shape": "square antiprismatic", "donors": {"H₂O": 8}, "free_energy_above_it_with_no_outer_waters_kJ_per_mol": {"ωB97M-V": 23.5, "PBE0-D3(BJ)": 35.5, "r²SCAN-D4": 18.6, "LC-ωPBE-D3(BJ)": 40.1}}], "forms_compared_with_outer_waters": {"about": "Each is from its own search, and as DFT left it. Their free energies are by ωB97M-V and the learned potential's vibrations, and are unsure by about 10 kJ/mol. ", "forms": [{"form": "[In(H₂O)₆]³⁺", "spin": "singlet", "shape": "octahedral", "donors": {"H₂O": 6}, "free_energy_kJ_per_mol": 0}, {"form": "[In(H₂O)₈]³⁺", "spin": "singlet", "shape": "dodecahedral", "donors": {"H₂O": 8}}]}, "its_clusters_with_outer_waters": [{"hydrogen_bonds_given_to_the_outer_waters": 12, "hydrogen_bonds_taken_from_them": 3, "ωB97M-V_charge_on_them_e": 0.91, "B3LYP-D4_bonds_to_the_centre_Å": {"H₂O": [2.196, 2.199, 2.2, 2.203, 2.204, 2.215]}, "ωB97M-V_chemical_potential_less_that_with_no_outer_waters_kJ_per_mol": -68.6}, {"hydrogen_bonds_given_to_the_outer_waters": 12, "hydrogen_bonds_taken_from_them": 2, "ωB97M-V_charge_on_them_e": 0.98, "B3LYP-D4_bonds_to_the_centre_Å": {"H₂O": [2.168, 2.185, 2.198, 2.198, 2.219, 2.233]}, "ωB97M-V_chemical_potential_less_that_with_no_outer_waters_kJ_per_mol": -74.7}]}, {"species": "H₃SiO₄⁻", "spin": "singlet", "the_ligands'_movable_protons_are_on": {"O": 3}, "most_positive_proton": {"on": "O", "ωB97M-V_charge_e": 0.409, "B3LYP-D4_bond_length_Å": 0.968}, "ωB97M-V_most_negative_donor's_charge_e": -1.24, "ωB97M-V_levels_eV": {"highest filled": -9.673, "lowest empty": 0.75}, "ωB97M-V_dipole_D": 2.56, "ωB97M-V_SMD_solvation_energy_kJ_per_mol": -328.1, "CCSD_T1_diagnostic": 0.0133, "B3LYP-D4_zero_point_energy_kJ_per_mol": 118.1, "symmetry_number": 3, "searched": {"relaxations by the learned potential": 176, "constitutions ranked by DFT": 1, "forms that DFT began to relax": 5}, "its_clusters_with_outer_waters": [{"hydrogen_bonds_given_to_the_outer_waters": 3, "hydrogen_bonds_taken_from_them": 6, "ωB97M-V_charge_on_them_e": -0.26, "ωB97M-V_chemical_potential_less_that_with_no_outer_waters_kJ_per_mol": -28.3}, {"hydrogen_bonds_given_to_the_outer_waters": 3, "hydrogen_bonds_taken_from_them": 6, "ωB97M-V_charge_on_them_e": -0.26, "ωB97M-V_chemical_potential_less_that_with_no_outer_waters_kJ_per_mol": -24.0}, {"hydrogen_bonds_given_to_the_outer_waters": 3, "hydrogen_bonds_taken_from_them": 6, "ωB97M-V_charge_on_them_e": -0.25, "ωB97M-V_chemical_potential_less_that_with_no_outer_waters_kJ_per_mol": -29.5}]}, {"species": "[In(H₃SiO₄)(H₂O)₅]²⁺", "spin": "singlet", "coordination_number": 6, "shape": "octahedral", "opposite_each_other": ["H₂O and H₂O", "H₂O and H₂O", "H₂O and O of H₃SiO₄"], "bonds_to_the_centre": [{"donor": "O of H₃SiO₄", "B3LYP-D4_lengths_Å": [2.071], "ωB97M-V_bond_orders": [0.49]}, {"donor": "H₂O", "B3LYP-D4_lengths_Å": [2.207, 2.215, 2.22, 2.236, 2.243], "ωB97M-V_bond_orders": [0.32, 0.31, 0.3, 0.31, 0.3]}], "ωB97M-V_charges_e": {"In": 1.7, "H₃SiO₄": -0.54, "H₂O, on average": 0.17}, "the_ligands'_movable_protons_are_on": {"O": 3}, "most_positive_proton": {"on": "O", "ωB97M-V_charge_e": 0.448, "B3LYP-D4_bond_length_Å": 0.974}, "ωB97M-V_levels_eV": {"highest filled": -11.483, "lowest empty": -0.069}, "ωB97M-V_dipole_D": 15.84, "ωB97M-V_SMD_solvation_energy_kJ_per_mol": -957.1, "CCSD_T1_diagnostic": 0.0119, "B3LYP-D4_zero_point_energy_kJ_per_mol": 452.9, "symmetry_number": 4, "searched": {"relaxations by the learned potential": 660, "constitutions ranked by DFT": 35, "forms that DFT began to relax": 10}, "B3LYP-D4_harmonic_wavenumbers_cm⁻¹": "45 54 69 76 88 104 111 123 126 126 129 139 144 169 179 199 245 257 276 300 318 329 335 337 358 366 373 385 391 407 490 496 497 506 602 607 671 674 690 761 782 815 838 859 874 888 932 1022 1577 1580 1581 1587 1594 3366 3379 3714 3723 3725 3772 3774 3787 3795 3798 3799 3804 3808", "B3LYP-D4_atoms_Å": "In 0.000 0.000 0.000; O -2.131 3.606 2.202; Si -0.950 2.523 1.882; O -1.271 1.461 0.734; O 0.358 3.401 1.375; O -0.562 1.639 3.232; O -1.535 -1.604 -0.033; O -0.549 0.380 -2.112; O 1.453 -1.469 -0.776; O 1.671 1.492 -0.101; O 0.485 -0.617 2.093; H 0.215 0.101 2.720; H -1.639 -2.077 -0.878; H 1.401 -2.348 -0.360; H 0.740 4.092 1.937; H -0.860 1.286 -2.286; H 1.414 2.307 0.401; H -2.959 3.302 2.605; H -0.295 2.085 4.050; H 2.514 1.191 0.280; H 0.157 0.207 -2.761; H -1.429 -2.289 0.650; H 2.385 -1.194 -0.714; H 1.425 -0.800 2.264", "forms_compared_with_outer_waters": {"about": "Each is from its own search, and as DFT left it. Their free energies are by ωB97M-V and the learned potential's vibrations, and are unsure by about 10 kJ/mol. ", "forms": [{"form": "[In(H₃SiO₄)(H₂O)₅]²⁺", "spin": "singlet", "shape": "octahedral", "donors": {"O of H₃SiO₄": 1, "H₂O": 5}, "the_ligands'_movable_protons_are_on": {"O": 3}, "free_energy_kJ_per_mol": 0}, {"form": "[In(H₃SiO₄)(H₂O)₆]²⁺", "spin": "singlet", "shape": "pentagonal bipyramidal", "donors": {"O of H₃SiO₄": 1, "H₂O": 6}, "the_ligands'_movable_protons_are_on": {"O": 3}, "free_energy_kJ_per_mol": 26}]}, "its_clusters_with_outer_waters": [{"hydrogen_bonds_given_to_the_outer_waters": 11, "hydrogen_bonds_taken_from_them": 3, "ωB97M-V_charge_on_them_e": 0.8, "B3LYP-D4_bonds_to_the_centre_Å": {"O of H₃SiO₄": [2.089], "H₂O": [2.189, 2.197, 2.217, 2.249, 2.275]}, "ωB97M-V_chemical_potential_less_that_with_no_outer_waters_kJ_per_mol": -44.9}], "the_first_cluster's_B3LYP-D4_atoms_Å": "In 0.000 0.000 0.000; O -2.350 3.207 2.586; Si -1.157 2.146 2.247; O -1.335 1.349 0.872; O 0.247 3.026 2.154; O -1.010 1.018 3.453; O -1.500 -1.514 -0.537; O -0.261 0.817 -2.014; O 1.632 -1.339 -0.678; O 1.678 1.442 0.405; O 0.227 -0.938 2.060; H -0.193 -0.335 2.729; H -1.257 -1.991 -1.385; H 1.430 -2.312 -0.550; H 0.617 3.412 2.998; H 0.026 1.777 -2.106; H 1.415 2.072 1.116; H -3.246 2.840 2.801; H -0.773 1.319 4.363; H 2.500 0.966 0.683; H 0.252 0.290 -2.679; H -1.507 -2.228 0.157; H 2.475 -1.129 -0.197; H 1.139 -1.137 2.396; O -1.042 -3.323 1.387; H -1.659 -3.829 1.969; H -0.641 -2.607 1.923; O -0.671 -2.932 -2.645; H -0.090 -3.456 -2.054; H -0.055 -2.323 -3.104; O -2.780 -4.808 2.893; H -3.560 -4.315 3.192; H -2.398 -5.176 3.705; O 1.106 3.963 4.502; H 2.061 3.880 4.643; H 0.696 3.308 5.113; O -0.285 1.996 5.907; H 0.217 1.392 6.479; H -1.020 2.311 6.457; O 0.868 -3.872 -0.463; H 0.205 -3.857 0.271; H 1.489 -4.588 -0.263; O 0.317 4.788 0.020; H 0.340 4.203 0.813; H 1.070 5.389 0.125; O 2.678 -1.538 3.082; H 2.815 -2.489 3.221; H 2.840 -1.127 3.948; O 1.199 -0.975 -3.408; H 1.693 -1.141 -2.577; H 1.860 -0.845 -4.106; O 3.638 -0.371 0.828; H 4.594 -0.347 0.676; H 3.491 -0.808 1.701; O 0.436 3.345 -2.286; H 1.347 3.410 -2.609; H 0.425 3.860 -1.437; O -4.797 2.200 3.179; H -4.779 1.663 3.988; H -5.106 1.590 2.490"}], "run_times": ["a search by a learned potential (OrbMol-v2, with a cheap continuum), with single points by B3LYP-D4 in C-PCM water in PySCF, 3 runs (3 to 25 atoms): 18 to 179 s each on 8 vCPUs (AMD EPYC).", "relaxation of the likeliest forms by B3LYP-D4 in C-PCM water, in PySCF, 4 runs (19 to 27 atoms): 99 to 895 s each on 8 vCPUs (AMD EPYC, Intel Xeon).", "a search by a learned potential (OrbMol-v2, with a cheap continuum), with single points and forces by B3LYP-D4 in C-PCM water in PySCF (25 atoms): 411 s on 8 vCPUs (AMD EPYC).", "relaxation of the likeliest forms by B3LYP-D4 in C-PCM water, in PySCF, 2 runs (3 to 8 atoms): 17 to 177 s each on 4 vCPUs (AMD EPYC).", "vibrations by B3LYP-D4 in C-PCM water, in PySCF, 2 runs (3 to 8 atoms): 5 to 91 s each on 4 vCPUs (AMD EPYC).", "def2-TZVPD single points in PySCF, in four functionals in SMD water, and in ωB97M-V also in C-PCM and a vacuum, 11 runs (3 to 25 atoms): 11 to 1,089 s each on 4 vCPUs (AMD EPYC, Intel Xeon).", "vibrations by B3LYP-D4 in C-PCM water, in PySCF, 4 runs (19 to 25 atoms): 238 to 742 s each on 16 vCPUs (AMD EPYC, Intel Xeon).", "a search of outer waters by a learned potential (OrbMol-v2, with a cheap continuum), 9 runs (44 to 63 atoms): 609 to 1,332 s each on 32 vCPUs (AMD EPYC, Intel Xeon).", "relaxation with outer waters by B3LYP-D4 in C-PCM water, in PySCF, 7 runs (44 to 61 atoms): 348 to 1,228 s each on 16 vCPUs (AMD EPYC, Intel Xeon).", "def2-TZVPD single points in PySCF, in three functionals in SMD water, 5 runs (44 to 55 atoms): 546 to 1,727 s each on 16 vCPUs (AMD EPYC, Intel Xeon).", "def2-TZVPD single points in PySCF, in three functionals in SMD water, 4 runs (60 to 63 atoms): 846 to 1,166 s each on 32 vCPUs (AMD EPYC, Intel Xeon).", "vibrations with outer waters by B3LYP-D4 in C-PCM water, in PySCF, 10 runs (44 to 60 atoms): 1,371 to 2,591 s each on 32 vCPUs (AMD EPYC, Intel Xeon).", "a search by a learned potential (OrbMol-v2, with a cheap continuum), with single points by B3LYP-D4 in C-PCM water in PySCF (27 atoms): 374 s on 16 vCPUs (AMD EPYC).", "a search by a learned potential (OrbMol-v2, with a cheap continuum), with single points and forces by B3LYP-D4 in C-PCM water in PySCF, 2 runs (27 atoms): 338 to 437 s each on 16 vCPUs (AMD EPYC, Intel Xeon).", "def2-TZVPD single points in PySCF, in four functionals in SMD water, and in ωB97M-V also in C-PCM and a vacuum (27 atoms): 472 s on 8 vCPUs (AMD EPYC).", "a search for forms with more bound waters by a learned potential (OrbMol-v2, with a cheap continuum), with single points by B3LYP-D4 in C-PCM water in PySCF (27 atoms): 106 s on 8 vCPUs (AMD EPYC).", "relaxation with outer waters by B3LYP-D4 in C-PCM water, in PySCF, 2 runs (60 to 63 atoms): 797 to 914 s each on 32 vCPUs (AMD EPYC)."]}